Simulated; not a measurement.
{"formula": "Ba2PrRuO6", "space_group": "C2/m", "property": "magnetic ground state among collinear orders", "method": {"name": "r²SCAN", "program": "our DFT code", "known_error": "On insulators without a U in our tests, it told rightly whether a magnet has a net moment or is an antiferromagnet in 124 of 135, missed measured ordered moments by 0.4 μB on average, and gave an order to 9 of 22 that really have none. Its competing phases and elements may have used one too. Put on one zero, their energies agreed within 0.13 meV per atom in nine of ten, but about one magnetic run in fifty ended in another state."}, "notes": ["The moments are spins alone, and a site's is that within a sphere whose radius is about 0.4 of its atom's shortest bond. That holds only a third to three quarters of a 4d or 5d ion's spin.", "A label such as O1 counts that element's sites, in the structure's order.", "Pr is calculated as trivalent, with its 4f electrons held in the core, so their moment and levels are left out. Its PAW file is pslibrary's, regenerated with an added f projector that was set by agreement with VASP.", "Pr's filled 4f level can really lie above the anions' bands, and narrow the gap greatly."], "caution": "Some of these results are doubtful; see the notes after them.", "structure": {"cell": {"a": 10.431, "b": 6.018, "c": 6.075, "beta": 125.27}, "sites": [["Ba", "4i", 0.2482, 0, 0.7453], ["Pr", "2a", 0, 0, 0], ["Ru", "2d", 0, 0.5, 0.5], ["O", "4i", 0.2731, 0, 0.2229], ["O", "8j", 0.0266, 0.2706, 0.3007]], "relaxed_in": "r²SCAN", "starting_structure": "a calculated one from the Materials Project"}, "values": {"magnetic_order_without_4f_moments": "antiferromagnetic", "kind_of_order_is_decided_in_this_method": true, "net_moment_without_4f_moments_μB_per_formula_unit": 0.0, "site_moments_without_4f_moments_μB": {"Ru": [1.6, -1.6], "O1": [0.1, -0.1], "O2": [0.1, -0.1]}, "list_of_orders": [{"order": "the ground state's order (spins opposed in 2/3 of the Ru–Ru pairs at 6.02 Å, half at 6.05 Å and all at 6.08 Å)", "energy_meV_per_magnetic_atom": -37}, {"order": "spins opposed in 2/3 of the Ru–Ru pairs at 6.02 Å, all at 6.05 Å and none at 6.08 Å", "energy_meV_per_magnetic_atom": -36}, {"order": "spins opposed in 2/3 of the Ru–Ru pairs at 6.02 Å, half at 6.05 Å and none at 6.08 Å", "energy_meV_per_magnetic_atom": -31}, {"order": "spins opposed in 2/3 of the Ru–Ru pairs at 6.02 Å, none at 6.05 Å and all at 6.08 Å", "energy_meV_per_magnetic_atom": -29}, {"order": "parallel spins", "energy_meV_per_magnetic_atom": 0}]}, "ground_state": {"method": "r²SCAN", "program": "our DFT code", "energy_above_hull_meV_per_atom": 0}, "notes_on_the_results": {"notes": ["By their coarse meshes of k-points, the list's energies can be several meV off.", "Spins are opposed in 2/3 of the Ru–Ru pairs at 6.02 Å and in half at 6.05 Å. The spins form alternating (1 1 −1) layers, 4.3 Å apart. With its spins parallel, the net moment is 3.00 μB per formula unit, which counts the spin outside the spheres too.", "This is the lowest state found from seven collinear starts. The list's distances and energies, per Ru, are from rougher runs with fewer k-points, on the structure relaxed from parallel spins. With the full k-points, and relaxed only where that promised a gain, this state lies 37 meV per Ru below parallel spins. Relaxing this order promised next to no gain, so its structure is the one to which the parallel start relaxed. The list leaves out further states, from −28 up.", "Without a U, the gap in r²SCAN of a compound with moments on an open d shell can be several times too narrow.", "The ground state leaves out spin–orbit coupling, which is strong on Ru, and can change or remove the moments, and with them the order and any gap."]}}